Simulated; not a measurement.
{"formula": "Hg2In3TiCl6", "space_group": "C2/m", "property": "band gap", "method": {"name": "HSE06, without phonons or spin–orbit coupling", "program": "dft", "known_error": "In our tests HSE06 left no gap in two magnets that are measured to have one of about 1 eV or more."}, "notes": ["The calculation keeps the crystal's symmetry, so it could miss a gap that needs orbitals or charges to order, or atoms to pair.", "The remaining notes are on the crystal's structure and ground state.", "The ground state's two gaps alone don't show whether spin–orbit coupling has inverted the bands.", "r²SCAN+U+rVV10 can choose the wrong magnetic order, or give one to a crystal that really has none.", "A U can give moments to a compound with one d electron that really has none, as it does the metal SrVO₃, and VO₂, whose ions really pair."], "caution": "The crystal's structure or ground state is in some doubt; see the notes after the results.", "structure": {"cell": {"a": 14.913, "b": 7.499, "c": 6.197, "beta": 91.73}, "sites": [["Hg", "4i", 0.1501, 0, 0.755], ["In", "2a", 0, 0, 0], ["In", "4f", 0.25, 0.25, 0.5], ["Ti", "2d", 0, 0.5, 0.5], ["Cl", "4i", 0.3719, 0, 0.2504], ["Cl", "8j", 0.0742, 0.269, 0.2854]], "relaxed_in": "r²SCAN+U+rVV10 (U = 1.4 eV on Ti)", "starting_structure": "a calculated one from the Alexandria database"}, "values": {"band_gap_eV": 0.0, "sizes_of_the_largest_moments_within_atomic_spheres_μB": {"Ti": 0.84}}, "ground_state": {"method": "r²SCAN+U+rVV10", "program": "dft", "energy_above_hull_meV_per_atom": 75, "band_gap_eV": 0.0, "band_gap_with_spin_orbit_eV": 0.06, "magnetic_order": "ferromagnetic", "kind_of_order_is_decided_in_this_method": false}, "notes_on_the_results": {"notes": ["The valence and conduction bands overlap, by at least 0.04 eV.", "Neither spin has a gap at the Fermi level in HSE06.", "The remaining notes are on the crystal's structure and ground state.", "The magnetic order is undecided, since the lowest states are too close to rank with confidence.", "The crystal comes out as a metal with its U, which suits insulators: a U favours moments, and an order of charges or orbitals that would open a gap can be missed."]}, "run_times": {"this_property": ["HSE06 single point with band energies (12 atoms, 48 k-points, bands at 11 k-points, spin-polarised): 56 s on 16 vCPUs (AMD EPYC).", "HSE06 single point with band energies (12 atoms, 48 k-points, bands at 11 k-points, spin-polarised): 91 s on 32 vCPUs (Intel Xeon).", "PBEsol+U single point, 2 runs (12 atoms, 9 k-points, spin-polarised): 11 to 14 s each on 4 vCPUs (Intel Xeon).", "PBEsol+U search for the lowest filling of the orbitals (12 atoms, 9 k-points, spin-polarised, light settings): 2.7 min on 4 vCPUs (Intel Xeon).", "Together these used 76 vCPU-minutes."]}}